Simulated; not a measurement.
{"material": "amorphous Hf₅₄Sc₂₅Zr₂₁ oxide", "nominal_atomic_percent": {"Hf": 18.78, "O": 65.22, "Sc": 8.7, "Zr": 7.3}, "how_its_cells_were_made": "The learned potential PET-MAD-S 1.6 cooled 6 melts of about 100 atoms (starting temperature 4200 to 4500 K) at 93 to 98 K/ps, with its pressure corrected to DFT's, to 45% of their starting temperature, and then to 300 K in a few ps. VASP, in r²SCAN+rVV10 without spin, then relaxed each glass's atoms and volume at 0 K. Springs kept the hot anions from pairing. So fast a quench leaves more disorder than a real glass has, and the composition may really crystallise or unmix.", "cell": "Number 1 of 6. One cell's values scatter about the glass's.", "atoms_in_the_cell": {"Hf": 19, "O": 64, "Sc": 8, "Zr": 7}, "structure": {"method": "A learned potential's quench, last relaxed in r²SCAN+rVV10 by our DFT code.", "cubic_cell_side_angstrom": 10.668, "positions_angstrom": {"Hf": [[4.07, 1.33, 2.17], [2.75, 4.37, 2.26], [9.62, 2.82, 6.95], [4.75, 1.45, 7.6], [5.92, 10.18, 10.44], [7.07, 4.41, 8.36], [3.21, 9.27, 7.98], [5.83, 4.93, 2.52], [7.61, 8.19, 4.61], [9.83, 0.6, 4.27], [7.2, 1.61, 1.89], [0.28, 8.99, 9.23], [2.46, 7.04, 4.62], [1.45, 2.81, 8.7], [9.16, 1.22, 9.6], [9.7, 6.04, 9.54], [7.72, 8.41, 8.37], [0.0, 8.71, 5.94], [10.33, 6.9, 2.68]], "O": [[0.17, 4.64, 8.36], [4.28, 4.82, 0.91], [1.31, 9.24, 7.5], [7.11, 3.7, 1.66], [7.67, 3.53, 6.5], [10.21, 5.85, 0.84], [2.41, 3.67, 4.26], [5.89, 1.19, 3.32], [6.37, 3.94, 4.33], [5.44, 5.18, 9.22], [3.64, 7.26, 8.45], [6.04, 6.67, 1.39], [0.47, 8.27, 1.33], [3.4, 5.73, 6.15], [1.14, 2.82, 6.64], [3.82, 8.39, 6.02], [0.76, 10.58, 5.38], [3.94, 2.67, 6.2], [1.16, 6.94, 6.27], [2.27, 0.29, 1.68], [3.43, 0.73, 4.01], [3.26, 0.22, 6.64], [0.85, 7.04, 9.15], [8.85, 1.39, 5.88], [2.72, 4.45, 9.06], [0.44, 2.41, 10.32], [4.65, 9.71, 1.36], [10.38, 10.48, 10.5], [2.26, 9.35, 9.87], [10.53, 1.34, 8.16], [5.46, 1.53, 0.59], [6.23, 5.41, 6.58], [10.12, 0.08, 2.36], [3.14, 8.5, 3.35], [0.45, 3.61, 2.0], [8.13, 6.35, 8.25], [8.39, 1.94, 3.49], [6.13, 8.25, 9.74], [9.8, 4.29, 5.54], [9.17, 8.06, 10.04], [8.49, 2.83, 8.66], [3.5, 7.39, 0.99], [9.54, 8.93, 7.66], [8.31, 4.72, 10.2], [4.75, 10.39, 8.77], [7.47, 10.4, 1.14], [8.69, 8.07, 2.72], [5.91, 0.69, 6.1], [0.64, 1.95, 3.86], [6.67, 6.46, 3.9], [6.66, 8.26, 6.64], [0.65, 8.02, 4.11], [5.9, 9.09, 3.92], [9.02, 9.56, 4.94], [4.06, 5.93, 3.47], [2.72, 2.64, 1.22], [9.2, 5.13, 3.17], [1.39, 5.77, 3.26], [4.43, 3.36, 2.93], [8.92, 6.94, 5.44], [5.79, 2.77, 8.66], [3.22, 1.95, 8.97], [8.98, 2.08, 0.82], [7.65, 10.47, 9.17]], "Sc": [[4.85, 6.65, 10.38], [4.29, 4.2, 5.06], [4.61, 10.15, 5.07], [9.22, 9.34, 1.21], [4.33, 3.48, 9.96], [5.01, 6.9, 6.9], [7.02, 2.02, 5.03], [0.36, 4.01, 4.04]], "Zr": [[2.35, 8.99, 1.24], [0.68, 1.58, 1.46], [1.95, 5.92, 7.88], [4.96, 7.9, 2.58], [7.92, 5.17, 5.19], [9.14, 4.14, 1.31], [2.15, 1.57, 5.35]]}}, "density": {"method": "The volume that VASP's r²SCAN+rVV10 gave after the learned potential's quench.", "known_error": "It was 4% from the measured density (root mean square) in 45 oxide glasses and dense films.", "g_per_cm3": 7.4}, "thermal_conductivity": {"method": "Calculated by the harmonic theory of Allen and Feldman, in r²SCAN+rVV10 without spin, by our plane-wave PAW DFT code. That relaxed the cell's atoms again at its volume, to 0.003 eV/Å, and found its force constants by perturbation theory, at 500 eV and Γ. They were interpolated to 4×4×4 wavevectors, with the long-ranged forces of the Born charges. A mode's diffusivity sums its couplings to the others by the heat flux, and we gave that sum's delta function a Gaussian's standard deviation of 1.2 meV, which is four spacings of the lower half of the modes. The modes have Bose–Einstein statistics, and the structure is frozen at every temperature. Anharmonicity, the long free paths of sound waves, any electrons' heat and a film's interfaces are left out.", "known_error": "It usually reads low, and it failed its check on films. For about 55 bulk oxide glasses at room temperature, it gave a median 0.8 of the measured value, and 0.65 to 1.1 for eight in ten. About a quarter of those were measured as diffusivities, which we multiplied by our own heat capacities. For 19 oxide and nitride films the median was 0.8 too, but that range was 0.5 to 1.6, and it predicted the changes between one laboratory's films no better than assuming none. In–Zn and In–Ga–Zn oxides read 0.45 to 0.75, and no oxide of Hf or Zr could be checked. Other temperatures are nearly unchecked, and the cold values can be much lower still, as Si₃N₄'s was at 100 K.", "at_300_k_w_per_m_k": 0.868, "along_x_y_and_z_at_300_k_w_per_m_k": [0.914, 0.844, 0.846], "by_temperature_w_per_m_k": {"100 K": 0.41, "150 K": 0.582, "200 K": 0.711, "250 K": 0.803, "300 K": 0.868, "400 K": 0.947, "500 K": 0.991, "600 K": 1.02}}, "dielectric_response": {"method": "Perturbation theory in r²SCAN+rVV10 by our DFT code, on a shifted 2×2×2 mesh, with the ions' part from the harmonic modes at Γ. One soft mode can dominate that part in a cell.", "known_error": "These weren't themselves checked against measurements. In 356 oxide cells both constants were a median 2% above those of a method in VASP, whose static constant erred by about 25% against measured oxides. That one was 1.6 to 1.8 times too high for five of nine films with much La or Zr, and only 0.4 to 0.6 of the four highest measured constants, those of Nb₂O₅, SrTa₂O₆, LaLuO₃ and a bismuth borate.", "electronic_dielectric_constant": 4.41, "static_dielectric_constant": 23.5, "mean_born_charges_e": {"Hf": 4.99, "O": -2.52, "Sc": 3.81, "Zr": 5.11}}, "run_times": ["r²SCAN+rVV10 relaxation, perturbation theory with a field and Allen–Feldman sums in our DFT code (98 atoms): 657 s on 16 vCPUs (AMD EPYC)."]}